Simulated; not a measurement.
{"series": "Si2H6* + F* → SiH3SiH2* + HF* on C54-TiSi₂(111)", "what_changes": "the layer that covers the face", "about": "These values are gathered from the members' own records, and the series may have further members that aren't given here. A pair of members is compared in the methods that have both. The methods disagree on it if two put it in opposite orders, each by more than any stated margin, and it's otherwise too close to tell if one is within that margin. Signs are counted likewise. A percentage is null where the mean size is within the margin. Agreement between methods doesn't show that they're right.", "quantities": [{"quantity": "the top above the reactants, in eV", "methods_and_checks": ["Plane-wave PAW DFT. rev-vdW-DF2 made the structures and vibrations, from starts that learned potentials proposed, and r²SCAN+rVV10, optB88-vdW and RPBE are single points on those structures. optB88-vdW is close kin to rev-vdW-DF2, so their agreement shows little. RPBE has no dispersion, so it binds large fragments too weakly, to the slab and to each other. A star marks what is adsorbed. Energies are electronic, with no zero-point energy unless they say so. PET-MAD ran with D3 dispersion. A covered cell keeps its whole layer, and no barrier to getting through that is counted. Against 15 barriers of small molecules on Ru, Rh, Ir and NiAl, derived from measurements (three are those of functionals that match molecular beams, one of them RPBE), the mean absolute error was 0.41 eV (46% of the mean size) in rev-vdW-DF2, 0.50 (55%) in r²SCAN+rVV10, 0.35 (39%) in optB88-vdW and 0.16 (18%) in RPBE. On average rev-vdW-DF2 put the 7 from the gas 0.56 eV (77%) too low, the 5 splittings on the surface 0.29 eV (31%) too low and the 3 recombinations 0.28 eV (22%) too high. In rev-vdW-DF2, 29 differences between them of over 0.2 eV (0.87 on average) were 58% off, and 86% had the right sign. So rev-vdW-DF2 missed our pass mark (0.2 eV and 25%, with differences under 50% off and 85% right in sign). RPBE met it. Trends between faces are barely tested. No measured case had a halogen, a precursor or a large ligand, or was on Mo or a silicide. That check is of clean faces. Among spectators only two values were checked, water's binding among O on Ru and CO's barrier to burning among O on Rh (with 0.44 of a layer, against the measured 0.5), and the mean absolute error was 0.18 eV (20% of the mean size) in rev-vdW-DF2, 0.33 (37%) in r²SCAN+rVV10, 0.18 (21%) in optB88-vdW and 0.27 (30%) in RPBE. These are too few for a pass."], "members": [{"member": "none", "rev-vdW-DF2": 1.66, "r²SCAN+rVV10": 1.8, "optB88-vdW": 1.71, "RPBE": 1.7}, {"member": "F*, 21 in the cell, or 15.4 a nm²", "note": "Its own record lists doubts. ", "rev-vdW-DF2": 2.2, "r²SCAN+rVV10": 2.35, "optB88-vdW": 2.3, "RPBE": 2.84}], "agreement": {"margin": 0.05, "all methods but RPBE": {"on_each_member's_sign": {"agree": 2, "disagree": 0}, "on_each_pair's_order": {"agree": 1, "disagree": 0}}, "all methods": {"on_each_member's_sign": {"agree": 2, "disagree": 0}, "on_each_pair's_order": {"agree": 1, "disagree": 0}}, "r²SCAN+rVV10 against rev-vdW-DF2": {"on_each_member's_sign": {"agree": 2, "disagree": 0}, "on_each_pair's_order": {"agree": 1, "disagree": 0}, "mean_difference": 0.145, "mean_absolute_difference_as_percent_of_the_mean_size": 7.5, "mean_absolute_difference_in_changes_between_members_as_percent_of_their_mean_size": 1.9}, "optB88-vdW against rev-vdW-DF2": {"on_each_member's_sign": {"agree": 2, "disagree": 0}, "on_each_pair's_order": {"agree": 1, "disagree": 0}, "mean_difference": 0.075, "mean_absolute_difference_as_percent_of_the_mean_size": 3.9, "mean_absolute_difference_in_changes_between_members_as_percent_of_their_mean_size": 9.3}, "RPBE against rev-vdW-DF2": {"on_each_member's_sign": {"agree": 2, "disagree": 0}, "on_each_pair's_order": {"agree": 1, "disagree": 0}, "mean_difference": 0.34, "mean_absolute_difference_as_percent_of_the_mean_size": 17.6, "mean_absolute_difference_in_changes_between_members_as_percent_of_their_mean_size": 111.1}}}]}